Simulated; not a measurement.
{"formula": "Sc4P3Se", "space_group": "Cmmm", "property": "Bader charges", "method": {"name": "r²SCAN, with Bader's analysis of the density", "program": "our DFT code", "known_error": "In our tests on over 100 crystals, our DFT code's and VASP's mean charges of an element differed by 0.01 e in the median, and by about 0.3 e at most, in perchlorates, where our DFT code's match a calculation with all the electrons."}, "notes": ["A Bader charge is not an oxidation state: in a salt it's usually smaller, and in an alloy it also counts how the atoms share the space.", "Our own script averages the atoms' charges, and gives any maximum of the density on a bond between two like atoms of a non-metal or metalloid to those atoms.", "Electrons between the atoms, as in an electride, count as an atom's unless the density has a maximum there."], "values": {"mean_charges_e": {"Sc": 1.7, "P": -1.8, "Se": -1.39}, "mean_basin_volumes_Å3": {"Sc": 10.7, "P": 27.5, "Se": 27.9}}, "structure": {"cell": {"a": 7.578, "b": 10.694, "c": 3.778}, "sites": [["Sc", "4g", 0.2624, 0, 0], ["Sc", "4j", 0, 0.2554, 0.5], ["P", "2c", 0.5, 0, 0.5], ["P", "4e", 0.25, 0.25, 0], ["Se", "2d", 0, 0, 0.5]], "relaxed_in": "r²SCAN", "starting_structure": "a calculated one from the Alexandria database"}, "ground_state": {"method": "r²SCAN", "program": "our DFT code", "energy_above_hull_meV_per_atom": 8, "magnetic_order": "none"}, "run_times": {"this_property": ["Our DFT code, r²SCAN single point with Bader charges (8 atoms, 600 k-points): 26 s on 4 vCPUs (AMD EPYC)."]}}